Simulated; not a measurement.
{"material": "amorphous SiO₂/largely crystalline HfO₂ with an oxide layer of B, at 10.9×10¹⁴ cations/cm²", "family": "thinner and thicker dipole layers between amorphous silica and largely crystalline hafnia", "design": {"dopant": "B", "codopant": null, "share": 50, "cations": 12}, "added_cations_1e14_per_cm2": {"B": 10.88}, "method": "Learned potentials made this structure. NEP89 quenched the two films, and PET-MAD relaxed them, and then, with every mass set to 25 u, melted the middle of the stack at 5000 K, held it at 3200 K for 4.5 ps, cooled it to 1400 K in 9 ps and then to 100 K, and relaxed it. r²SCAN at 500 eV (PAW, Γ point, dipole correction) then relaxed it for up to 12 steps, towards 0.12 eV/Å. Atoms tagged 0 stayed where the potentials put them, and those tagged 2 moved as one body. The undoped stacks' and crystalline oxides' values were calculated beforehand in the DFT code, with the same PAW files. A threshold shift is the vacuum step of a blank, which is the same stack with a layer of HfO₂, less this stack's. The blank's layer has as many cations as this one. What HSE06 adds to the blank is taken from a blank with eight. No cell was tested for whether bonds still join the silica to the hafnia.", "check_against_measurements": "At this dose the method failed its check. With La, Al and Y, mean shifts from the blank were 0.37 V off, where predicting no shift gives 0.29, though the three came out in the measured order. From the stack with no layer, which wasn't the check's zero, they were 0.20 V off. The measured values were interpolated or scaled from other doses, and the other elements and quantities are unchecked at this one. No measured shift was compared for B.", "limits": "There is no silicon channel, gate metal or fixed charge, and the layer was put at the interface by hand. The potentials have no explicit long-range electrostatics. PET-MAD's energies favour large dipoles more than r²SCAN's do, so it probably exaggerates differences between layers. The slab's free faces can set its gap. The melt's height is fixed by an assumed volume for each oxide, which the added thickness mostly repeats.", "note": "This is one small glass. Its step scatters from glass to glass by 0.6 to 1.2 V, depending on the layer, so only the mean of many is a prediction. A state's shares are as the DFT code divides it among the atoms, and another division would give other shares.", "zero_of_the_shifts": "The blank only adds HfO₂ to HfO₂, which should shift nothing, yet its vacuum step lies 0.41 ± 0.05 V from that of the stack with no layer, for an unknown cause. So the zero of these shifts is unsure by about that much, and those from the blank were mostly more negative than the measured ones. This layer's mean shift is negative from the blank and positive from the stack with no layer, so the calculation doesn't show which way it moves a threshold.", "threshold_shift_of_all_cells_V": {"mean": -0.184, "standard_error": 0.105, "cells": 127, "mean_from_the_stack_with_no_layer": 0.22}, "r2SCAN": {"vacuum_step_hafnia_less_silica_eV": -1.455, "slab_gap_eV": 4.337, "highest_filled_state_shares": {"Si": 0.0, "O": 0.95, "Hf": 0.04, "B": 0.0}, "lowest_empty_state_shares": {"Si": 0.0, "O": 0.39, "Hf": 0.59, "B": 0.02}, "threshold_shift_V": -0.795, "largest_force_left_eV_per_angstrom": 0.117, "dopants": {"B": {"effective_coordination_number": 2.95, "oxygen_bond_angstrom": 1.371, "share_of_its_oxygens_on_Si": 0.13, "share_of_its_oxygens_on_Hf": 0.77}}, "Si_O_Si_bridges": 46, "oxygens_on_one_Si": 4, "O_O_bonds": 0}, "structure_from_the_learned_potentials": {"cell_angstrom": [10.5, 10.5, 30.0], "elements": "Si O O O O Si Si O O O Si O Si O O Si Si O Si Si O O O O O O O Si O O Si O O O O O O O Si O Si Si O O Si O Si O O O O Si O O O O Si O O O Si O O Si O O Si O O Si Si Si O Hf Hf O O O O O O O O Hf O Hf O O O O O Hf O Hf O Hf O O O O O Hf Hf O O Hf Hf O O O O O Hf Hf O O O O Hf Hf O O O O Hf Hf O O O O Hf Hf O O Hf Hf O Hf Hf O O O Hf O O B O B O O O B O O B O B B B O B O O B B O O O O O B O B O", "tags": "000001011011011100101010101100101100001101100101011011011110000110100100221222121111112221212121122121112212111222111122122112111222222112212211111111111111111111111111111111", "positions_angstrom": [[2.89, 8.423, 5.949], [7.888, 6.806, 6.297], [8.286, 2.009, 7.276], [9.665, 8.575, 5.801], [4.387, 8.602, 5.374], [9.408, 1.255, 12.645], [6.776, 9.222, 8.83], [4.126, 3.296, 10.008], [0.796, 6.887, 14.874], [8.072, 8.752, 7.967], [0.254, 9.362, 12.259], [10.186, 5.192, 10.752], [1.938, 3.24, 7.016], [7.316, 10.49, 9.674], [8.144, 6.104, 13.029], [8.765, 5.684, 10.11], [1.843, 8.073, 8.49], [3.144, 2.26, 6.536], [8.293, 7.492, 12.174], [1.388, 6.0, 6.491], [6.264, 2.105, 10.687], [4.971, 0.527, 5.784], [1.722, 8.734, 12.491], [1.742, 9.541, 5.592], [7.46, 4.957, 10.865], [8.966, 5.626, 8.485], [8.568, 7.226, 10.584], [7.06, 4.986, 12.486], [0.643, 9.047, 7.949], [0.4, 2.81, 6.712], [0.423, 1.029, 10.247], [2.182, 4.626, 6.253], [4.185, 7.972, 11.817], [5.554, 5.337, 13.094], [7.006, 9.18, 5.539], [5.868, 2.868, 6.228], [1.496, 6.551, 8.022], [10.315, 5.756, 6.193], [2.612, 7.84, 11.477], [6.026, 8.239, 9.897], [8.16, 8.385, 6.372], [6.795, 0.648, 11.073], [7.986, 0.645, 12.151], [10.125, 0.452, 6.321], [8.85, 5.644, 6.862], [2.004, 1.467, 10.223], [0.329, 9.528, 6.411], [2.286, 8.343, 9.981], [4.987, 1.571, 8.288], [10.11, 1.939, 11.341], [2.1, 6.326, 11.488], [9.874, 1.693, 7.293], [0.2, 9.984, 10.736], [5.536, 10.245, 11.575], [2.157, 7.042, 5.514], [6.847, 8.193, 12.375], [5.605, 8.628, 11.424], [1.867, 3.815, 11.244], [9.609, 8.279, 12.639], [5.635, 9.435, 7.704], [4.702, 1.822, 6.695], [6.578, 3.609, 8.59], [3.113, 8.473, 7.566], [1.041, 5.128, 11.634], [10.42, 0.11, 13.209], [1.97, 3.516, 8.601], [2.531, 3.007, 10.027], [10.328, 1.296, 8.778], [8.047, 4.34, 6.398], [5.494, 2.674, 9.397], [7.188, 3.207, 7.12], [5.518, 9.542, 6.09], [3.547, 2.074, 22.799], [0.046, 0.604, 24.192], [3.831, 4.712, 16.788], [7.042, 2.074, 22.803], [5.292, 4.562, 24.568], [5.298, 7.003, 24.619], [8.785, 3.345, 20.955], [5.298, 9.811, 24.565], [0.111, 3.082, 19.044], [1.042, 1.829, 15.596], [6.06, 10.392, 16.859], [3.517, 9.809, 20.514], [4.129, 2.243, 19.209], [9.749, 2.64, 15.73], [0.044, 4.602, 22.612], [0.041, 7.325, 22.806], [0.052, 9.853, 22.607], [8.991, 1.526, 17.122], [1.799, 9.808, 24.563], [7.055, 4.763, 16.918], [3.544, 4.603, 22.613], [8.236, 7.399, 19.144], [0.045, 2.077, 22.805], [6.992, 10.091, 20.578], [1.82, 8.762, 20.946], [3.545, 7.323, 22.809], [8.793, 4.562, 24.567], [8.579, 8.658, 20.909], [7.049, 7.321, 22.8], [0.106, 4.59, 20.527], [5.266, 1.509, 16.003], [7.034, 9.099, 18.684], [1.799, 1.75, 24.615], [3.548, 0.604, 24.19], [2.153, 2.552, 19.187], [8.791, 7.006, 24.626], [3.737, 4.883, 14.738], [0.629, 10.283, 18.284], [6.321, 6.356, 19.976], [3.551, 9.848, 22.608], [7.045, 5.855, 24.196], [8.793, 3.192, 23.094], [1.99, 0.717, 20.171], [3.548, 8.921, 18.56], [2.736, 4.64, 18.664], [3.234, 6.908, 17.052], [7.044, 0.606, 24.194], [8.794, 8.442, 23.091], [5.158, 0.836, 20.752], [1.792, 4.558, 24.567], [8.799, 9.814, 24.559], [5.341, 8.867, 20.938], [7.177, 4.546, 20.52], [1.794, 8.439, 23.091], [2.555, 2.963, 16.987], [1.749, 3.383, 20.956], [5.271, 5.454, 18.115], [5.293, 1.755, 24.622], [5.294, 3.194, 23.094], [5.298, 8.44, 23.092], [1.789, 7.0, 24.621], [7.045, 9.851, 22.61], [0.04, 5.854, 24.197], [8.758, 2.137, 18.96], [8.909, 5.784, 20.165], [1.796, 3.192, 23.092], [3.542, 5.853, 24.199], [3.895, 6.329, 19.884], [8.793, 1.754, 24.621], [7.046, 4.599, 22.612], [0.181, 9.872, 20.29], [7.36, 3.656, 18.722], [5.784, 5.557, 15.516], [4.974, 2.111, 20.244], [1.499, 5.977, 20.141], [0.623, 5.593, 14.439], [7.806, 6.506, 17.477], [6.343, 1.865, 14.434], [5.573, 3.217, 20.862], [6.702, 10.294, 18.023], [0.282, 4.651, 15.43], [0.11, 6.337, 17.094], [0.534, 7.284, 16.172], [9.309, 4.3, 17.118], [7.187, 2.926, 14.234], [5.018, 5.269, 14.391], [5.122, 6.077, 19.317], [5.323, 3.303, 16.775], [10.219, 5.135, 16.629], [10.023, 8.379, 18.778], [0.637, 5.11, 13.203], [2.309, 1.983, 16.0], [0.245, 9.095, 17.802], [3.383, 1.258, 15.55], [7.283, 3.486, 12.991], [0.601, 8.579, 16.571], [9.048, 0.627, 20.288], [6.943, 0.887, 18.849], [2.697, 5.66, 19.595], [9.189, 2.174, 13.918], [3.398, 7.916, 17.796], [7.737, 3.575, 15.35]]}, "structure_after_r2SCAN": {"cell_angstrom": [10.5, 10.5, 30.0], "elements": "Si O O O O Si Si O O O Si O Si O O Si Si O Si Si O O O O O O O Si O O Si O O O O O O O Si O Si Si O O Si O Si O O O O Si O O O O Si O O O Si O O Si O O Si O O Si Si Si O Hf Hf O O O O O O O O Hf O Hf O O O O O Hf O Hf O Hf O O O O O Hf Hf O O Hf Hf O O O O O Hf Hf O O O O Hf Hf O O O O Hf Hf O O O O Hf Hf O O Hf Hf O Hf Hf O O O Hf O O B O B O O O B O O B O B B B O B O O B B O O O O O B O B O", "tags": "000001011011011100101010101100101100001101100101011011011110000110100100221222121111112221212121122121112212111222111122122112111222222112212211111111111111111111111111111111", "positions_angstrom": [[2.89, 8.423, 5.949], [7.888, 6.806, 6.297], [8.286, 2.009, 7.276], [9.665, 8.575, 5.801], [4.387, 8.602, 5.374], [9.51, 1.246, 12.614], [6.776, 9.222, 8.83], [4.159, 3.308, 9.996], [1.152, 6.95, 14.788], [8.072, 8.752, 7.967], [0.377, 9.398, 12.245], [10.326, 5.26, 10.682], [1.938, 3.24, 7.016], [7.318, 10.503, 9.658], [8.384, 6.15, 13.005], [8.88, 5.743, 10.094], [1.843, 8.073, 8.49], [3.144, 2.26, 6.536], [8.427, 7.537, 12.163], [1.388, 6.0, 6.491], [6.289, 2.108, 10.7], [4.971, 0.527, 5.784], [1.826, 8.737, 12.469], [1.742, 9.541, 5.592], [7.613, 5.0, 10.852], [8.966, 5.626, 8.485], [8.705, 7.289, 10.572], [7.367, 4.965, 12.491], [0.643, 9.047, 7.949], [0.4, 2.81, 6.712], [0.478, 1.046, 10.222], [2.182, 4.626, 6.253], [4.273, 7.98, 11.821], [5.882, 5.236, 13.138], [7.006, 9.18, 5.539], [5.868, 2.868, 6.228], [1.496, 6.551, 8.022], [10.315, 5.756, 6.193], [2.712, 7.848, 11.448], [6.078, 8.237, 9.916], [8.16, 8.385, 6.372], [6.858, 0.66, 11.074], [8.092, 0.648, 12.116], [10.125, 0.452, 6.321], [8.85, 5.644, 6.862], [2.06, 1.462, 10.186], [0.329, 9.528, 6.411], [2.325, 8.356, 9.97], [4.987, 1.571, 8.288], [10.197, 1.972, 11.335], [2.262, 6.316, 11.433], [9.874, 1.693, 7.293], [0.271, 10.008, 10.725], [5.637, 10.239, 11.632], [2.157, 7.042, 5.514], [6.951, 8.171, 12.377], [5.701, 8.625, 11.45], [1.927, 3.803, 11.242], [9.702, 8.371, 12.648], [5.635, 9.435, 7.704], [4.702, 1.822, 6.695], [6.578, 3.609, 8.59], [3.113, 8.473, 7.566], [1.158, 5.16, 11.581], [10.582, 0.167, 13.19], [1.97, 3.516, 8.601], [2.572, 3.007, 10.009], [10.328, 1.296, 8.778], [8.047, 4.34, 6.398], [5.516, 2.665, 9.397], [7.188, 3.207, 7.12], [5.518, 9.542, 6.09], [4.227, 2.045, 22.778], [0.727, 0.575, 24.171], [4.409, 4.661, 16.844], [7.723, 2.045, 22.783], [5.972, 4.532, 24.548], [5.978, 6.973, 24.599], [9.44, 3.33, 20.931], [5.979, 9.782, 24.544], [0.767, 3.07, 19.048], [1.602, 1.98, 15.427], [6.671, 10.442, 16.87], [4.179, 9.778, 20.501], [4.764, 2.246, 19.222], [10.283, 2.671, 15.697], [0.724, 4.573, 22.591], [0.721, 7.296, 22.786], [0.732, 9.824, 22.587], [9.663, 1.549, 17.109], [2.48, 9.779, 24.542], [7.611, 4.74, 16.913], [4.224, 4.573, 22.592], [8.869, 7.376, 19.092], [0.725, 2.047, 22.785], [7.653, 10.071, 20.562], [2.486, 8.738, 20.925], [4.225, 7.294, 22.788], [9.473, 4.532, 24.546], [9.262, 8.637, 20.882], [7.729, 7.292, 22.78], [0.773, 4.571, 20.513], [5.809, 1.499, 15.95], [7.677, 9.095, 18.653], [2.479, 1.72, 24.594], [4.228, 0.574, 24.169], [2.784, 2.488, 19.185], [9.471, 6.977, 24.606], [4.14, 4.822, 14.821], [1.272, 10.293, 18.262], [6.967, 6.35, 19.966], [4.231, 9.819, 22.588], [7.725, 5.826, 24.175], [9.473, 3.162, 23.073], [2.652, 0.675, 20.168], [4.191, 8.923, 18.524], [3.358, 4.624, 18.688], [3.832, 6.884, 17.068], [7.724, 0.577, 24.174], [9.475, 8.412, 23.071], [5.837, 0.818, 20.722], [2.473, 4.529, 24.547], [9.479, 9.785, 24.539], [6.018, 8.846, 20.914], [7.839, 4.541, 20.496], [2.474, 8.41, 23.07], [3.106, 2.898, 17.004], [2.405, 3.363, 20.942], [5.889, 5.413, 18.137], [5.973, 1.725, 24.601], [5.974, 3.164, 23.073], [5.978, 8.41, 23.072], [2.469, 6.971, 24.6], [7.726, 9.822, 22.59], [0.72, 5.825, 24.176], [9.423, 2.137, 18.969], [9.568, 5.769, 20.113], [2.476, 3.162, 23.071], [4.222, 5.824, 24.178], [4.534, 6.334, 19.884], [9.473, 1.725, 24.6], [7.726, 4.57, 22.592], [0.818, 9.814, 20.28], [8.008, 3.646, 18.705], [6.21, 5.489, 15.553], [5.637, 2.098, 20.231], [2.142, 5.984, 20.15], [0.958, 5.655, 14.375], [8.398, 6.479, 17.438], [6.889, 1.947, 14.453], [6.249, 3.196, 20.846], [7.343, 10.308, 18.014], [0.804, 4.692, 15.379], [0.711, 6.361, 17.062], [1.039, 7.324, 16.116], [9.966, 4.276, 17.151], [7.937, 2.862, 14.182], [5.413, 5.195, 14.448], [5.76, 6.064, 19.323], [5.906, 3.243, 16.805], [10.82, 5.145, 16.621], [10.634, 8.394, 18.72], [0.75, 5.195, 13.143], [2.86, 2.019, 15.921], [0.861, 9.124, 17.759], [3.913, 1.274, 15.474], [7.828, 3.522, 12.944], [1.161, 8.616, 16.509], [9.739, 0.622, 20.288], [7.636, 0.882, 18.849], [3.337, 5.658, 19.604], [9.294, 2.082, 13.988], [4.021, 7.902, 17.786], [8.35, 3.673, 15.329]]}, "run_times": ["melt and quench of 2 cells with the learned potential PET-MAD, 64 runs (174 atoms): 2,327 to 4,877 s each on 4 vCPUs (AMD EPYC, Intel Xeon).", "r²SCAN relaxation, 128 runs (174 atoms): 106 to 581 s each on 16 vCPUs (AMD EPYC, Intel Xeon).", "HSE06 single point, 4 runs (174 atoms): 406 to 969 s each on 16 vCPUs (AMD EPYC, Intel Xeon)."]}